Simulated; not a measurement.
{"formula": "NiPt7Cu4", "space_group": "P-3m1", "property": "electric field gradients and quadrupole couplings", "method": {"name": "r²SCAN", "program": "dft", "known_error": "In our tests on 74 crystals, none a known magnet or with a U, 83 quadrupole couplings lay typically 10% from the measured ones, but small ones can be far off, and in four salts with nearly degenerate d orbitals Fe's Mössbauer splittings were mostly 1.6 to 3 times too large."}, "notes": ["Spin–orbit coupling is left out, which can move the gradients at and beside Pt. In our tests it moved some heavy elements' by next to nothing, and Bi's in Bi₂Se₃ by over half.", "The gradients are those of the magnetic state, whose order, uneven filling of the orbitals or slight distortion can give a site a gradient or an asymmetry that the structure's symmetry forbids.", "The remaining notes are on the crystal's structure and ground state.", "r²SCAN can give a metal moments that are too large, or that the real one lacks, and can choose the wrong order."], "caution": "Some of these results are doubtful; see the notes after them.", "values": {"sites": null}, "structure": {"cell": {"a": 2.721, "c": 25.979}, "sites": [["Ni", "1a", 0, 0, 0], ["Pt", "1b", 0, 0, 0.5], ["Pt", "2c", 0, 0, 0.2432], ["Pt", "2d", "1/3", "2/3", 0.0799], ["Pt", "2d", "1/3", "2/3", 0.3369], ["Cu", "2d", "1/3", "2/3", 0.5819], ["Cu", "2d", "1/3", "2/3", 0.8376]], "relaxed_in": "r²SCAN", "starting_structure": "a calculated one from the Alexandria database"}, "ground_state": {"method": "r²SCAN", "program": "dft", "energy_above_hull_meV_per_atom": 23, "magnetic_order": "ferromagnetic", "kind_of_order_is_decided_in_this_method": false}, "notes_on_the_results": {"notes": ["The gradients are for atoms at rest. Vzz is the tensor's principal value of largest size, in 10²¹ V/m², and η its asymmetry. A site's number counts its element's sites in the structure's order. None is given as a value, since a gradient at Pt didn't settle.", "The gradient at Pt1 didn't settle, since its Vzz of about +2.81 changes by 1.24 on a coarser mesh of k-points.", "The gradient at Pt2 didn't settle, since its Vzz of about −1.71 changes by 0.80 on a coarser mesh of k-points.", "At Pt3, Vzz = +9.08 along c and η = 0. A coarser mesh of k-points changes it by 7%.", "The gradient at Pt4 didn't settle, since its Vzz of about −3.32 changes by 0.99 on a coarser mesh of k-points.", "By Löwdin's projections, Pt3's d orbitals hold 9.04 electrons, and dxy + dx²−y² − (dxz + dyz)/2 − dz² is −0.12, with z along the axis of Vzz. These counts move charge from anions to cations, so they compare only between sites with like neighbours, and to about 0.03 electron. A positive imbalance makes Vzz more positive, but uneven p orbitals, which aren't counted, often outweigh it.", "Vzz at other sites: Ni −1.88, Cu1 −2.01, Cu2 −2.00.", "At another element's site that isn't called unsure, a coarser mesh of k-points may change the gradient by up to a quarter, or by 0.04 × 10²¹ V/m² where it is small.", "The remaining notes are on the crystal's structure and ground state.", "The magnetic order is undecided, since the lowest states are too close to rank with confidence."]}, "run_times": {"this_property": ["r²SCAN single point with electric field gradients, 2 runs (12 atoms, spin-polarised, 800 eV cutoff): 90 s (648 k-points) and 91 s (1,152 k-points) on 16 vCPUs.", "r²SCAN single point (12 atoms, 648 k-points, spin-polarised): 32 s on 16 vCPUs (AMD EPYC).", "Together these used 57 vCPU-minutes."]}}